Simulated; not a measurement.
{"formula": "CuScW2O8", "space_group": "P-1", "property": "surface energy and band edges", "of": {"face": "(1 -1 1)", "termination": "O, with O at 0.57 Å and O at 0.87 Å beneath it as cut"}, "method": {"name": "r²SCAN on a slab, with HSE06 for the band edges that are marked so", "program": "dft", "known_error": "In our tests on ten faces, ionisation energies were on average 0.4 eV off in HSE06 and 0.8 in r²SCAN, and up to 1.1 and 1.7 too low (MgO), and seven faces' affinities 0.3 and 0.4 eV off on average, and up to 0.9 and 1.2; the surface energy is untested."}, "notes": ["The cut parts a slightly buckled plane of atoms, and a face that ends in the whole plane can have very different values.", "The slab is bare and stoichiometric. A learned potential (PET-OMat) chose its cut and starting positions, from which r²SCAN relaxed it, with its middle held. A reconstruction may have been missed.", "The values leave out spin–orbit coupling.", "The remaining notes are on the crystal's structure and ground state.", "r²SCAN binds monovalent Cu in oxides too weakly against divalent Cu and the metal, by about 0.1 eV for each Cu atom in our test against measurement. So it makes Cu₂O unstable against CuO and Cu, though the real one is stable.", "r²SCAN puts Cu's and Ag's filled d levels too high, so such a compound's gap is typically 0.8 to 1.5 eV too narrow, and can close."], "values": {"surface_energy_J_per_m2": 0.55, "ionisation_energy_eV": 5.87, "electron_affinity_eV": 4.76, "ionisation_energy_hse06_eV": 6.59, "electron_affinity_hse06_eV": 4.49, "gap_at_face_eV": 1.1, "tensile_surface_stress_averaged_over_directions_N_per_m": 1.8, "outer_atoms_move_out_from_slab_middle_A": {"O": 0.29}}, "structure": {"cell": {"a": 4.983, "b": 5.815, "c": 5.874, "alpha": 69.3, "beta": 65.46, "gamma": 89.54}, "sites": [["Cu", "1a", 0, 0, 0], ["Sc", "1e", 0.5, 0.5, 0], ["W", "2i", 0.2581, 0.8197, 0.4863], ["O", "2i", 0.1678, 0.1767, 0.2967], ["O", "2i", 0.2521, 0.6954, 0.251], ["O", "2i", 0.2784, 0.5617, 0.7531], ["O", "2i", 0.343, 0.0324, 0.7026]], "relaxed_in": "r²SCAN", "starting_structure": "a calculated one from the Alexandria database", "slab": {"atoms": 72, "thickness_A": 18.8, "surface_cell": {"a": 5.92, "b": 7.69, "gamma": 88.9}}}, "ground_state": {"method": "r²SCAN", "program": "dft", "energy_above_hull_meV_per_atom": 28, "magnetic_order": "none"}, "notes_on_the_results": {"notes": ["The cut breaks 4.4 Sc–O (2.10 Å) and 4.4 W–O (2.13 Å) bonds per nm², besides 4.4 Cu–O (2.56 Å) contacts, for the two new faces together.", "The remaining notes are on the crystal's structure and ground state.", "Another structure of this formula, one from the Materials Project in space group C2/c, lies 26 meV per atom below the crystal."]}, "run_times": {"this_property": ["The learned potential PET-OMat, first guess at the structure, which DFT may not use (12 atoms): 12 s on 4 vCPUs (AMD EPYC).", "The learned potential PET-OMat, screening and relaxations of candidate slabs, 3 runs (at most 128 atoms): from 1.9 min (1 face) to 17 min (14 faces) on 16 vCPUs (AMD EPYC), summing to 22 min.", "r²SCAN relaxation in a fixed cell, 5 runs (cell with vacuum): from 53 s (72 atoms, 8 k-points, 6 steps) to 77 s (48 atoms, 8 k-points, 10 steps) on 16 vCPUs (Intel Xeon), summing to 5.1 min.", "r²SCAN single point, 8 runs: from 7 s (48 atoms, 6 k-points, cell with vacuum) to 50 s (72 atoms, 12 k-points, cell with vacuum) on 16 vCPUs, summing to 3.2 min.", "r²SCAN single point, 2 runs (12 atoms, 96 k-points): 17 to 24 s each on 4 vCPUs (Intel Xeon).", "r²SCAN single point with band energies, 2 runs (72 atoms, cell with vacuum): 30 s (10 k-points, bands at 22 k-points) and 85 s (12 k-points, bands at 29 k-points) on 16 vCPUs.", "r²SCAN single point with band energies, 2 runs (12 atoms, bands at 1 k-point): 17 s (60 k-points) and 28 s (120 k-points) on 4 vCPUs (Intel Xeon).", "HSE06 single point with band energies (12 atoms, 120 k-points, bands at 4 k-points): 49 s on 16 vCPUs (Intel Xeon).", "HSE06 single point, 2 runs (48 atoms, 6 k-points, cell with vacuum): 95 s to 1.9 min each on 16 vCPUs (Intel Xeon).", "Together these used 9.8 vCPU-hours.", "These runs were for 3 cuts of its faces together."]}}